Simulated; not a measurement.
{"material": "amorphous SiO₂/largely crystalline HfO₂ with an oxide layer of Gd", "family": "dipole layers between amorphous silica and largely crystalline hafnia", "design": {"dopant": "Gd", "codopant": null, "share": 50}, "added_cations_1e14_per_cm2": {"Gd": 7.26}, "method": "Learned potentials made this structure. NEP89 quenched the two films, and PET-MAD relaxed them, and then, with every mass set to 25 u, melted the middle of the stack at 5000 K, held it at 3200 K for 4.5 ps, cooled it to 1400 K in 9 ps and then to 100 K, and relaxed it. r²SCAN in VASP at 420 eV (PAW, Γ point, dipole correction) then relaxed it for up to 12 steps, towards 0.12 eV/Å. Atoms tagged 0 stayed where the potentials put them, and those tagged 2 moved as one body. A threshold shift is the vacuum step of a blank, which is the same stack with a layer of HfO₂, less this stack's. The learned potential is poor for open 4f shells, so it melted Y in place of Gd, and only the DFT relaxation tells the two apart. There Gd is trivalent, with its 4f electrons held in the core, so their levels are left out of the gap. Our DFT code has no PAW file of Eu, Gd or Yb with 4f in the core, so VASP calculated these cells. The undoped ones are our DFT code's.", "check_against_measurements": "This method missed its check: for six elements, differences between mean shifts were 0.32 V off, where 0.25 was allowed and predicting no change gives 0.44. That supports a large change's direction, and not its size. The other quantities are unchecked. Measured with Gd alone, in other stacks: about −0.35 V from a cap of unknown dose, though +0.11 V without the gate's silicon overlayer (Caraveo-Frescas et al., Applied Physics Letters, 2012).", "limits": "There is no silicon channel, gate metal or fixed charge, and the layer was put at the interface by hand. The potentials have no explicit long-range electrostatics. PET-MAD's energies favour large dipoles more than r²SCAN's do, so it probably exaggerates differences between layers. The slab's free faces can set its gap. The melt's height is fixed by an assumed volume for each oxide, which the added thickness mostly repeats.", "note": "This is one small glass. Its step scatters from glass to glass by 0.6 to 1.2 V, depending on the layer, so only the mean of many is a prediction. A state's shares are of its weight inside VASP's PAW spheres, and another division would give other shares.", "zero_of_the_shifts": "The blank only adds HfO₂ to HfO₂, which should shift nothing, yet its vacuum step lies 0.26 ± 0.05 V from that of the stack with no layer, for an unknown cause. So the zero of these shifts is unsure by about that much, and those from the blank were mostly more negative than the measured ones.", "threshold_shift_of_all_cells_V": {"mean": -0.396, "standard_error": 0.07, "cells": 127, "mean_from_the_stack_with_no_layer": -0.132}, "r2SCAN": {"vacuum_step_hafnia_less_silica_eV": -0.67, "slab_gap_eV": 4.391, "highest_filled_state_shares": {"O": 0.91, "Si": 0.0, "Hf": 0.07, "Gd": 0.03}, "lowest_empty_state_shares": {"O": 0.17, "Si": 0.0, "Hf": 0.66, "Gd": 0.17}, "threshold_shift_V": -0.955, "largest_force_left_eV_per_angstrom": 0.151, "dopants": {"Gd": {"effective_coordination_number": 5.62, "oxygen_bond_angstrom": 2.325, "share_of_its_oxygens_on_Si": 0.43, "share_of_its_oxygens_on_Hf": 0.63}}, "Si_O_Si_bridges": 41, "oxygens_on_one_Si": 14, "O_O_bonds": 0}, "structure_from_the_learned_potentials": {"cell_angstrom": [10.5, 10.5, 29.0], "elements": "O Si O O O O O O O O O O O Si Si Si O O Si Si O O O O Si Si O Si Si O Si O Si O O O O Si O Si Si O O O Si O O O O O Si O O O O O O O Si O Si O Si O O Si Si Si Si O O O O Hf O O O Hf O O O Hf O O Hf O O Hf Hf O O Hf O O O O Hf O O O O Hf Hf O Hf O Hf Hf O Hf O O O Hf O O Hf O O Hf O O O Hf Hf O Hf O O O O Hf Hf O O Hf O O O O O Hf O O O O Gd O Gd O O Gd O O O Gd Gd O O Gd Gd Gd O O", "tags": "10011000111011110011001000001110011011000111110101101001111000011100110012112122211122112221111112212122222121121222112122112111221221122111222111111111111111111111", "positions_angstrom": [[5.349, 6.458, 12.658], [8.002, 7.991, 5.891], [7.133, 3.147, 7.262], [7.809, 6.663, 9.37], [5.526, 1.647, 11.715], [8.863, 3.274, 5.354], [6.727, 7.056, 5.504], [1.797, 2.548, 8.341], [9.592, 7.386, 12.102], [1.962, 2.236, 18.086], [1.317, 4.573, 10.065], [3.029, 1.208, 6.427], [0.784, 9.423, 11.359], [5.792, 7.442, 13.911], [0.161, 3.914, 10.962], [0.067, 3.83, 14.032], [7.755, 9.486, 5.229], [6.931, 1.698, 5.005], [4.706, 5.423, 11.555], [5.538, 6.185, 16.75], [6.109, 5.636, 7.637], [7.339, 0.576, 7.365], [0.04, 2.33, 10.392], [2.779, 5.827, 8.242], [5.842, 5.8, 6.05], [6.678, 1.872, 8.132], [9.803, 2.257, 7.81], [6.895, 0.259, 5.806], [4.652, 9.163, 9.407], [1.325, 3.752, 15.051], [5.592, 2.917, 12.797], [10.271, 7.116, 8.022], [10.006, 3.238, 6.491], [9.642, 3.867, 16.688], [5.545, 9.002, 13.529], [5.298, 10.439, 5.809], [5.847, 5.37, 10.354], [6.623, 0.792, 10.868], [10.113, 4.796, 6.937], [2.876, 5.554, 6.643], [8.895, 7.682, 8.68], [7.129, 1.796, 9.668], [7.782, 0.251, 11.826], [5.742, 10.074, 10.18], [10.47, 8.039, 10.966], [2.398, 0.789, 11.54], [8.03, 8.326, 7.475], [3.379, 5.992, 10.849], [1.516, 6.285, 6.058], [6.913, 3.794, 12.932], [1.939, 10.177, 10.466], [4.183, 9.732, 7.974], [7.431, 7.318, 14.004], [0.881, 2.665, 5.842], [4.234, 6.1, 5.919], [1.156, 7.143, 10.239], [7.127, 5.854, 17.01], [3.223, 9.196, 10.221], [2.148, 5.935, 9.791], [3.01, 3.944, 6.449], [10.464, 6.344, 6.598], [6.355, 4.455, 5.234], [4.367, 0.51, 7.012], [9.276, 4.627, 10.993], [1.07, 0.288, 9.189], [6.23, 6.348, 9.101], [2.219, 2.569, 6.761], [7.271, 3.165, 5.649], [0.485, 1.803, 8.899], [5.282, 7.679, 9.214], [9.401, 7.14, 5.592], [5.075, 1.674, 7.915], [7.517, 0.548, 15.343], [9.088, 10.161, 23.567], [5.447, 4.557, 19.388], [0.713, 10.105, 19.231], [5.587, 8.698, 22.174], [0.524, 8.465, 17.932], [2.087, 0.921, 21.987], [2.088, 3.446, 22.176], [7.338, 0.955, 23.943], [5.66, 1.547, 16.0], [0.223, 0.887, 16.182], [7.295, 7.245, 20.336], [7.336, 7.579, 22.464], [3.836, 6.206, 23.935], [4.563, 4.927, 17.011], [1.019, 9.565, 15.014], [2.088, 10.163, 23.569], [3.839, 9.014, 23.995], [9.086, 0.915, 21.984], [5.6, 0.893, 19.874], [5.15, 7.34, 17.931], [10.011, 10.062, 13.761], [8.95, 1.819, 18.156], [10.495, 6.292, 18.114], [8.913, 1.914, 16.068], [3.838, 0.955, 23.939], [2.088, 8.696, 22.176], [5.179, 6.927, 15.331], [5.588, 6.172, 21.982], [2.112, 6.399, 19.8], [3.837, 2.33, 22.468], [9.087, 3.441, 22.179], [5.588, 4.915, 23.564], [7.334, 3.765, 23.994], [3.836, 7.582, 22.466], [1.88, 2.071, 15.929], [7.336, 9.013, 23.991], [3.891, 3.444, 18.27], [3.783, 10.264, 19.209], [0.339, 3.762, 23.994], [6.866, 10.042, 19.483], [5.588, 10.164, 23.567], [9.089, 8.692, 22.176], [0.335, 6.203, 23.944], [9.144, 6.682, 19.739], [4.85, 10.221, 16.345], [9.091, 6.165, 21.983], [2.006, 1.018, 19.785], [2.082, 6.17, 21.985], [3.838, 3.765, 23.993], [9.702, 2.447, 14.148], [3.857, 9.098, 17.623], [0.337, 7.576, 22.469], [5.493, 2.038, 18.17], [5.582, 6.436, 19.823], [3.854, 7.225, 20.385], [0.338, 9.012, 23.995], [7.337, 6.206, 23.935], [8.834, 4.734, 19.438], [2.087, 4.914, 23.567], [7.336, 2.328, 22.469], [0.438, 7.347, 20.405], [3.759, 2.22, 20.239], [0.338, 2.327, 22.468], [5.587, 3.448, 22.173], [2.291, 4.604, 19.074], [2.006, 0.988, 14.241], [0.422, 2.17, 20.337], [5.59, 0.922, 21.987], [9.088, 4.913, 23.567], [0.335, 0.953, 23.939], [7.208, 2.121, 20.331], [4.44, 3.978, 12.231], [2.09, 9.613, 16.797], [9.239, 5.993, 16.203], [3.791, 2.483, 16.383], [0.342, 1.128, 12.572], [9.654, 5.159, 14.128], [5.086, 1.982, 14.08], [7.299, 3.482, 18.474], [2.482, 8.944, 13.919], [10.41, 8.125, 16.02], [0.701, 3.583, 12.496], [8.146, 5.645, 12.468], [7.889, 9.611, 13.681], [9.445, 8.642, 9.821], [2.372, 7.64, 18.292], [8.921, 0.232, 19.691], [0.118, 3.639, 18.654], [3.786, 10.47, 13.244], [9.166, 8.498, 18.744], [7.113, 2.897, 16.332]]}, "structure_after_r2SCAN": {"cell_angstrom": [10.5, 10.5, 29.0], "elements": "O Si O O O O O O O O O O O Si Si Si O O Si Si O O O O Si Si O Si Si O Si O Si O O O O Si O Si Si O O O Si O O O O O Si O O O O O O O Si O Si O Si O O Si Si Si Si O O O O Hf O O O Hf O O O Hf O O Hf O O Hf Hf O O Hf O O O O Hf O O O O Hf Hf O Hf O Hf Hf O Hf O O O Hf O O Hf O O Hf O O O Hf Hf O Hf O O O O Hf Hf O O Hf O O O O O Hf O O O O Gd O Gd O O Gd O O O Gd Gd O O Gd Gd Gd O O", "tags": "10011000111011110011001000001110011011000111110101101001111000011100110012112122211122112221111112212122222121121222112122112111221221122111222111111111111111111111", "positions_angstrom": [[5.429, 6.448, 12.556], [8.002, 7.991, 5.891], [7.133, 3.147, 7.262], [7.799, 6.684, 9.387], [5.452, 1.641, 11.671], [8.863, 3.274, 5.354], [6.727, 7.056, 5.504], [1.797, 2.548, 8.341], [9.558, 7.373, 12.048], [1.612, 2.449, 17.962], [1.35, 4.596, 10.078], [3.029, 1.208, 6.427], [0.785, 9.411, 11.356], [5.72, 7.464, 13.824], [0.148, 3.962, 10.929], [-0.13, 3.892, 13.98], [7.755, 9.486, 5.229], [6.931, 1.698, 5.005], [4.691, 5.442, 11.485], [5.166, 6.344, 16.619], [6.109, 5.636, 7.637], [7.339, 0.576, 7.365], [0.026, 2.382, 10.356], [2.779, 5.827, 8.242], [5.842, 5.8, 6.05], [6.678, 1.872, 8.132], [9.803, 2.257, 7.81], [6.895, 0.259, 5.806], [4.654, 9.175, 9.412], [1.016, 3.678, 15.104], [5.474, 2.94, 12.711], [10.271, 7.116, 8.022], [10.006, 3.238, 6.491], [9.176, 4.161, 16.49], [5.474, 9.002, 13.38], [5.298, 10.439, 5.809], [5.838, 5.349, 10.3], [6.593, 0.818, 10.857], [10.113, 4.796, 6.937], [2.876, 5.554, 6.643], [8.895, 7.682, 8.68], [7.115, 1.825, 9.666], [7.761, 0.321, 11.826], [5.774, 10.078, 10.143], [10.462, 8.049, 10.949], [2.341, 0.824, 11.552], [8.03, 8.326, 7.475], [3.388, 6.091, 10.815], [1.516, 6.285, 6.058], [6.817, 3.783, 12.834], [1.933, 10.196, 10.488], [4.183, 9.732, 7.974], [7.343, 7.335, 14.1], [0.881, 2.665, 5.842], [4.234, 6.1, 5.919], [1.143, 7.164, 10.206], [6.737, 6.028, 16.977], [3.235, 9.235, 10.235], [2.149, 5.967, 9.78], [3.01, 3.944, 6.449], [10.464, 6.344, 6.598], [6.355, 4.455, 5.234], [4.367, 0.51, 7.012], [9.257, 4.667, 10.873], [1.05, 0.294, 9.204], [6.225, 6.363, 9.084], [2.219, 2.569, 6.761], [7.271, 3.165, 5.649], [0.482, 1.806, 8.894], [5.28, 7.688, 9.212], [9.401, 7.14, 5.592], [5.075, 1.674, 7.915], [7.219, 0.717, 15.303], [8.701, 10.45, 23.353], [5.01, 4.832, 19.212], [0.329, 10.385, 19.054], [5.2, 8.986, 21.96], [0.12, 8.753, 17.804], [1.701, 1.209, 21.773], [1.701, 3.734, 21.961], [6.951, 1.243, 23.729], [5.321, 1.738, 15.923], [-0.235, 1.028, 16.093], [6.906, 7.504, 20.132], [6.95, 7.868, 22.249], [3.449, 6.494, 23.721], [4.185, 5.082, 16.81], [0.848, 9.559, 14.845], [1.701, 10.451, 23.354], [3.452, 9.302, 23.781], [8.699, 1.203, 21.77], [5.223, 1.172, 19.685], [4.725, 7.543, 17.726], [9.866, 10.059, 13.617], [8.588, 2.155, 17.974], [10.182, 6.543, 17.99], [8.563, 2.164, 15.911], [3.451, 1.244, 23.724], [1.701, 8.984, 21.962], [4.926, 6.997, 15.146], [5.201, 6.46, 21.768], [1.717, 6.688, 19.571], [3.45, 2.619, 22.254], [8.7, 3.729, 21.965], [5.201, 5.203, 23.35], [6.948, 4.053, 23.779], [3.449, 7.87, 22.251], [1.554, 1.951, 15.918], [6.95, 9.302, 23.776], [3.498, 3.666, 18.093], [3.429, 10.548, 18.99], [-0.048, 4.051, 23.779], [6.447, 10.328, 19.182], [5.202, 10.452, 23.353], [8.702, 8.981, 21.961], [-0.052, 6.492, 23.729], [8.763, 6.944, 19.558], [4.445, 10.366, 16.028], [8.704, 6.453, 21.768], [1.624, 1.269, 19.636], [1.695, 6.458, 21.771], [3.451, 4.053, 23.779], [9.423, 2.556, 13.997], [3.502, 9.342, 17.452], [-0.05, 7.864, 22.255], [5.151, 2.306, 18.004], [5.186, 6.692, 19.647], [3.459, 7.501, 20.173], [-0.049, 9.3, 23.781], [6.95, 6.494, 23.721], [8.494, 5.014, 19.28], [1.7, 5.202, 23.352], [6.95, 2.616, 22.255], [0.062, 7.664, 20.192], [3.382, 2.482, 20.05], [-0.049, 2.616, 22.253], [5.2, 3.736, 21.959], [1.961, 4.898, 18.862], [1.729, 0.938, 14.182], [0.054, 2.443, 20.146], [5.203, 1.21, 21.772], [8.701, 5.201, 23.353], [-0.052, 1.241, 23.725], [6.836, 2.376, 20.144], [4.347, 4.006, 12.12], [1.765, 10.002, 16.639], [8.834, 6.273, 15.949], [3.446, 2.577, 16.267], [0.149, 1.185, 12.481], [9.512, 5.258, 13.991], [4.861, 2.094, 13.991], [6.934, 3.813, 18.246], [2.38, 8.884, 13.928], [10.133, 8.289, 15.885], [0.608, 3.645, 12.484], [8.029, 5.676, 12.3], [7.732, 9.738, 13.756], [9.447, 8.67, 9.796], [2.002, 7.967, 18.088], [8.511, 0.561, 19.496], [-0.214, 3.95, 18.401], [3.683, 10.493, 13.33], [8.764, 8.728, 18.51], [6.736, 3.116, 16.106]]}, "run_times": ["melt and quench of 2 cells with the learned potential PET-MAD, 64 runs (164 atoms): 2,354 to 4,982 s each on 4 vCPUs (AMD EPYC, Intel Xeon).", "r²SCAN relaxation in VASP, 128 runs (164 atoms): 1,077 to 14,718 s each on 16 vCPUs (AMD EPYC, Intel Xeon).", "HSE06 single point in VASP, 4 runs (164 atoms): 1,086 to 1,858 s each on 16 vCPUs (AMD EPYC)."]}